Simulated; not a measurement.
{"formula": "YCoSi3", "space_group": "I4mm", "property": "optical response and colour of a metal", "method": {"name": "r²SCAN", "program": "dft", "known_error": "In our tests on 21 metals, its reflectance near 633 nm missed the measured one by 4 percentage points in the median, but by 19 to 28 in copper, TiN and AuAl₂, and in an earlier test by 38 in VN."}, "notes": ["The spectrum is that of independent particles, without local fields or spin–orbit coupling. The free electrons' damping isn't calculated, but taken as 0.1 eV. The transitions between bands are smeared by 0.1 eV, and their lifetimes, which would smooth peaks and dips, are left out.", "A reflectance is a flat surface's at normal incidence, and the colour is that of its mirror reflection in daylight. They and ε are means over polarisations. The film is free-standing and has that mean ε, and the sunlight is AM1.5G. The sphere is far smaller than the wavelength, and a value for a range is a mean over photon energy.", "The lowest plasmon is taken as the first energy at which ε₁ rises through zero with an ε₂ under 2, or under 5 if that zero is sharp. The strongest peak of energy loss can lie far higher. Over 8 eV ε₁ often grazes zero, so the plasmon can be many eV wide, and another zero could have counted. Its energy hasn't been tested against measurement.", "The remaining notes are on the crystal's structure and ground state.", "r²SCAN puts the magnetic metals Cr, Fe and Co too low in energy beside many of their compounds, so one that has been made can seem unstable, most of all where that element is among its competing phases."], "structure": {"cell": {"a": 4.037, "c": 9.49}, "sites": [["Y", "2a", 0, 0, 0], ["Co", "2a", 0, 0, 0.3439], ["Si", "2a", 0, 0, 0.5754], ["Si", "4b", 0, 0.5, 0.2425]], "relaxed_in": "r²SCAN", "starting_structure": "a calculated one from the Alexandria database"}, "values": {"unscreened_plasma_energy_of_free_electrons_eV": 4.08, "least_unscreened_plasma_energy_over_polarisations_eV": 3.6, "polarisation_of_plasmon_and_onset": "across c", "lowest_plasmon_eV": 17.65, "interband_onset_eV": null, "reflectance_percent": {"450 nm": 55, "550 nm": 56, "633 nm": 58, "650 nm": 58}, "permittivity_at_633_nm": {"ε1": 2.0, "ε2": 28}, "interband_ε2": {"0.5 eV": 39, "0.75 eV": 33, "1 eV": 23, "1.25 eV": 27, "1.5 eV": 35, "2 eV": 27, "3 eV": 17, "5 eV": 12}, "colour_CIELAB": {"L*": 80, "a*": 0, "b*": 1, "C*": 1}, "sunlight_absorbed_by_an_opaque_piece_percent": 43, "daylight_through_a_10_nm_film_percent": 17, "width_of_hyperbolic_range_eV": 0.0, "absorption_of_a_small_sphere_in_water_um2_per_um3": {"400 to 700 nm": 12, "700 to 1350 nm": 3.9}, "mean_interband_ε2_from_800_to_2500_nm": 31}, "ground_state": {"method": "r²SCAN", "program": "dft", "energy_above_hull_meV_per_atom": 7, "magnetic_order": "none"}, "notes_on_the_results": {"notes": ["The free electrons' plasma energy is 4.08 eV (4.3 across c and 3.6 along c). The plasmon is given for light polarised across c, where the crystal conducts best. That polarisation's ε₁ first rises through zero at 0.91 eV, but with an ε₂ of 27 that is too damped to count as a plasmon. The lowest zero that is sharp, or has little loss, is the plasmon at 17.65 eV.", "Up to 8 eV, the mean ε₂ of the transitions between bands has local peaks of 42 at 0.6 eV and 36 at 1.6 eV. For light polarised across c, the ε₂ of the transitions between bands is already over 1 at 0.3 eV, the lowest energy that is looked at, so no onset is given. A clear window, in which it stays under 1 just above the plasmon, is looked for only where the plasmon lies under 5 eV.", "At 633 nm, by axis, ε is −1.3 + 31i across c and 8.6 + 22i along c. Depending on the polarisation, it reflects 61% across c and 51% along c, a contrast of 11 points by the unrounded values.", "The absorption of a small sphere of it in water has no strong, clear peak between 0.5 and 5 eV, but rises to 44 μm² per μm³ by 5 eV. The sphere's plasmon needs ε₁ near −3.5 and a small ε₂.", "From 1.90 eV to 4.76 eV, ε₁ is negative for one polarisation and positive for another, and that is the widest of several such stretches. But to count as hyperbolic it has to be larger in size than ε₂ in both, and no such range is 0.05 eV wide. Within that stretch it comes nearest at 2.68 eV, where ε is −3.2 + 21i across c and 2.8 + 19i along c."]}, "run_times": {"this_property": ["r²SCAN single point with independent-particle optics (5 atoms, 864 k-points, 35 empty bands, k·p interpolation between the k-points): 5.0 min on 4 vCPUs (AMD EPYC)."]}}